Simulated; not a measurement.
{"material": "amorphous Ta₆₃Si₂₄Ti₁₃ oxide", "nominal_atomic_percent": {"O": 69.83, "Si": 7.24, "Ta": 19.0, "Ti": 3.92}, "how_its_cells_were_made": "The learned potential PET-MAD-S 1.6 cooled 6 melts of about 98 atoms (starting temperature 3700 to 4400 K) at 81 to 98 K/ps, with its pressure corrected to DFT's, to 45% of their starting temperature, and then to 300 K in a few ps. VASP, in r²SCAN+rVV10 without spin, then relaxed each glass's atoms and volume at 0 K. Springs kept the hot anions from pairing. So fast a quench leaves more disorder than a real glass has, and the composition may really crystallise or unmix.", "cells": 6, "density": {"method": "The volume that VASP's r²SCAN+rVV10 gave after the learned potential's quench.", "known_error": "It was 4% from the measured density (root mean square) in 45 oxide glasses and dense films.", "g_per_cm3": 5.88}, "thermal_conductivity": {"method": "Calculated by the harmonic theory of Allen and Feldman, in r²SCAN+rVV10 without spin, by our plane-wave PAW DFT code. That relaxed each cell's atoms again at its volume, to 0.003 eV/Å, and found its force constants by perturbation theory, at 500 eV and Γ. They were interpolated to 4×4×4 wavevectors, with the long-ranged forces of the Born charges. A mode's diffusivity sums its couplings to the others by the heat flux, and we gave that sum's delta function a Gaussian's standard deviation of 1.2 to 1.3 meV, which is four spacings of the lower half of the modes. The modes have Bose–Einstein statistics, and the structure is frozen at every temperature. Anharmonicity, the long free paths of sound waves, any electrons' heat and a film's interfaces are left out.", "known_error": "It usually reads low, and it failed its check on films. For about 55 bulk oxide glasses at room temperature, it gave a median 0.8 of the measured value, and 0.65 to 1.1 for eight in ten. About a quarter of those were measured as diffusivities, which we multiplied by our own heat capacities. For 19 oxide and nitride films the median was 0.8 too, but that range was 0.5 to 1.6, and it predicted the changes between one laboratory's films no better than assuming none. In–Zn and In–Ga–Zn oxides read 0.45 to 0.75, and no oxide of Hf or Zr could be checked. Other temperatures are nearly unchecked, and the cold values can be much lower still, as Si₃N₄'s was at 100 K.", "numerical_tests": "In tests on three to fourteen oxide cells each, other k-points, a higher cutoff or HSE06 moved the value at 300 K by under 2%. Twice the atoms moved Al₂O₃'s by 2%, and SiO₂'s by −1 ± 8%. VASP's force constants, with our own sum, agreed within 3% in two cells.", "cautions": ["Some of these results are doubtful; see the notes after them."], "at_300_k_w_per_m_k": 0.65, "its_standard_error_over_the_cells": 0.02, "by_cell_at_300_k_w_per_m_k": {"1": 0.603, "2": 0.732, "3": 0.67, "4": 0.647, "5": 0.619, "6": 0.626}, "thermal_diffusivity_at_300_k_mm2_per_s": 0.312, "by_temperature_w_per_m_k": {"100 K": 0.34, "150 K": 0.454, "200 K": 0.537, "250 K": 0.601, "300 K": 0.65, "400 K": 0.718, "500 K": 0.76, "600 K": 0.787}, "notes_on_the_results": {"cautions": ["In cell 1, some interpolated modes away from Γ are imaginary, and are left out."]}}, "minimum_thermal_conductivity": {"method": "Cahill and Pohl's formula, for comparison, with the speeds of sound from Voigt's averages of VASP's r²SCAN+rVV10 elastic constants. For those a learned potential proposed how the ions follow a strain.", "known_error": "For about 75 oxides and nitrides, the value at 300 K was a median 1.0 times the measured one, and 0.7 to 1.6 for eight in ten. Such cells' Young's moduli average about a fifth under the measured ones, so the speeds are probably a tenth low.", "longitudinal_and_transverse_speeds_km_per_s": [4.22, 2.37], "at_300_k_w_per_m_k": 0.8, "at_high_temperature_w_per_m_k": 0.86}, "thermodynamics": {"method": "Our harmonic sums over the same r²SCAN+rVV10 modes of our DFT code, at constant volume.", "known_error": "They weren't checked against measurements. They leave out anharmonicity, expansion, the glass transition and the configurational entropy.", "heat_capacity_j_per_g_k": {"100 K": 0.146, "150 K": 0.218, "200 K": 0.275, "250 K": 0.319, "300 K": 0.354, "400 K": 0.402, "500 K": 0.432, "600 K": 0.451}, "vibrational_entropy_at_300_k_j_per_k_and_mole_of_atoms": 18.6, "zero_point_energy_mev_per_atom": 79.4}, "vibrations": {"method": "Our sums over the same harmonic r²SCAN+rVV10 modes and Allen–Feldman diffusivities of our DFT code, with the cells pooled. A participation ratio is 1 where all atoms share a mode's energy equally.", "known_error": "They weren't checked against measurements. In four cells of various glasses, VASP's wavenumbers agreed within about 5 cm⁻¹ (root mean square). So small a cell describes the lowest band poorly, and overstates a localised mode's participation ratio.", "columns": ["per cent of the modes", "their mean diffusivity in mm²/s", "per cent of the conductivity at 300 K", "their mean participation ratio at Γ", "per cent of the infrared intensity at Γ, by the Born charges of every cell"], "by_wavenumber_per_cm": {"0 to 100": [9.7, 0.557, 24.5, 0.24, 0.5], "100 to 200": [15.6, 0.356, 24.4, 0.37, 3.2], "200 to 300": [15.5, 0.297, 18.7, 0.4, 8.8], "300 to 400": [13.6, 0.254, 12.6, 0.36, 11.0], "400 to 500": [11.3, 0.182, 6.5, 0.27, 9.8], "500 to 600": [7.9, 0.148, 3.1, 0.18, 11.5], "600 to 700": [8.1, 0.208, 3.6, 0.2, 20.8], "700 to 800": [4.5, 0.345, 2.6, 0.2, 10.4], "800 to 900": [4.3, 0.353, 2.0, 0.22, 9.9], "900 to 1000": [4.9, 0.245, 1.2, 0.17, 8.8], "1000 to 1100": [3.8, 0.202, 0.6, 0.12, 4.4], "1100 to 1200": [0.7, 0.098, 0.0, 0.07, 0.9]}}, "dielectric_response": {"method": "Perturbation theory in r²SCAN+rVV10 by our DFT code, on a shifted 2×2×2 mesh, with the ions' part from the harmonic modes at Γ. One soft mode can dominate that part in a cell, so these are medians over every cell.", "known_error": "These weren't themselves checked against measurements. In 356 oxide cells both constants were a median 2% above those of a method in VASP, whose static constant erred by about 25% against measured oxides. That one was 1.6 to 1.8 times too high for five of nine films with much La or Zr, and only 0.4 to 0.6 of the four highest measured constants, those of Nb₂O₅, SrTa₂O₆, LaLuO₃ and a bismuth borate.", "electronic_dielectric_constant": 3.81, "static_dielectric_constant": 14.1, "mean_born_charges_e": {"O": -2.3, "Si": 3.89, "Ta": 5.98, "Ti": 4.81}}, "run_times": ["r²SCAN+rVV10 relaxation, perturbation theory with a field and Allen–Feldman sums in our DFT code, 6 runs (96 to 103 atoms): 465 to 563 s each on 16 vCPUs (AMD EPYC)."]}